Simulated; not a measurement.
{"series": "Responses to fields and strains: Fluorite oxides with 2 In on cation sites and 1 anion vacancy, in a cell of 32 formula units, stress-free", "what_changes": "the host", "about": "These values are gathered from the members' own records, and the series may have further members that aren't given here. A pair of members is compared in the methods that have both. The methods disagree on it if two put it in opposite orders, each by more than any stated margin, and it's otherwise too close to tell if one is within that margin. Signs are counted likewise. A percentage is null where the mean size is within the margin. Agreement between methods doesn't show that they're right.", "quantities": [{"quantity": "the polar phase's mean static permittivity", "methods_and_checks": ["DFT, for one domain at 0 K, from structures that the learned potential PET-MAD proposed. Each functional has its own relaxations. Against measurements, the static permittivity of stress-free cells in r²SCAN+rVV10 had errors of −31 to +145% (8 values) in HfO2 and its alloys and −11 to +27% (6 values) in ZrO2 and its alloys."], "members": [{"member": "HfO2", "r²SCAN+rVV10": 20.6, "r²SCAN": 21.3, "PBEsol": 22.0, "LDA": 20.8, "HSE06": 20.5}, {"member": "ZrO2", "r²SCAN+rVV10": 24.6, "r²SCAN": 25.4, "PBEsol": 26.0, "LDA": 24.3, "HSE06": 24.5}], "agreement": {"margin": 0.2, "all methods": {"on_each_member's_sign": {"agree": 2, "disagree": 0}, "on_each_pair's_order": {"agree": 1, "disagree": 0}}, "r²SCAN against r²SCAN+rVV10": {"on_each_member's_sign": {"agree": 2, "disagree": 0}, "on_each_pair's_order": {"agree": 1, "disagree": 0}, "mean_difference": 0.75, "mean_absolute_difference_as_percent_of_the_mean_size": 3.3, "mean_absolute_difference_in_changes_between_members_as_percent_of_their_mean_size": 2.5}, "PBEsol against r²SCAN+rVV10": {"on_each_member's_sign": {"agree": 2, "disagree": 0}, "on_each_pair's_order": {"agree": 1, "disagree": 0}, "mean_difference": 1.4, "mean_absolute_difference_as_percent_of_the_mean_size": 6.2, "mean_absolute_difference_in_changes_between_members_as_percent_of_their_mean_size": 0.0}, "LDA against r²SCAN+rVV10": {"on_each_member's_sign": {"agree": 2, "disagree": 0}, "on_each_pair's_order": {"agree": 1, "disagree": 0}, "mean_difference": -0.05, "mean_absolute_difference_as_percent_of_the_mean_size": 1.1, "mean_absolute_difference_in_changes_between_members_as_percent_of_their_mean_size": 12.5}, "HSE06 against r²SCAN+rVV10": {"on_each_member's_sign": {"agree": 2, "disagree": 0}, "on_each_pair's_order": {"agree": 1, "disagree": 0}, "mean_difference": -0.1, "mean_absolute_difference_as_percent_of_the_mean_size": 0.4, "mean_absolute_difference_in_changes_between_members_as_percent_of_their_mean_size": 0.0}}}, {"quantity": "the polar phase's e33, in C/m²", "methods_and_checks": ["DFT, for one domain at 0 K, from structures that the learned potential PET-MAD proposed. Each functional has its own relaxations. Signs are for an axis along the polarisation, as counted from the fluorite structure. This quantity wasn't checked against measurements in HfO2 or ZrO2."], "members": [{"member": "HfO2", "r²SCAN+rVV10": -1.19, "r²SCAN": -1.09, "PBEsol": -1.14, "LDA": -1.26, "HSE06": -1.11}, {"member": "ZrO2", "r²SCAN+rVV10": -1.36, "r²SCAN": -1.21, "PBEsol": -1.29, "LDA": -1.48, "HSE06": -1.15}], "agreement": {"margin": 0.015, "all methods": {"on_each_member's_sign": {"agree": 2, "disagree": 0}, "on_each_pair's_order": {"agree": 1, "disagree": 0}}, "r²SCAN against r²SCAN+rVV10": {"on_each_member's_sign": {"agree": 2, "disagree": 0}, "on_each_pair's_order": {"agree": 1, "disagree": 0}, "mean_difference": 0.125, "mean_absolute_difference_as_percent_of_the_mean_size": 9.8, "mean_absolute_difference_in_changes_between_members_as_percent_of_their_mean_size": 29.4}, "PBEsol against r²SCAN+rVV10": {"on_each_member's_sign": {"agree": 2, "disagree": 0}, "on_each_pair's_order": {"agree": 1, "disagree": 0}, "mean_difference": 0.06, "mean_absolute_difference_as_percent_of_the_mean_size": 4.7, "mean_absolute_difference_in_changes_between_members_as_percent_of_their_mean_size": 11.8}, "LDA against r²SCAN+rVV10": {"on_each_member's_sign": {"agree": 2, "disagree": 0}, "on_each_pair's_order": {"agree": 1, "disagree": 0}, "mean_difference": -0.095, "mean_absolute_difference_as_percent_of_the_mean_size": 7.5, "mean_absolute_difference_in_changes_between_members_as_percent_of_their_mean_size": 29.4}, "HSE06 against r²SCAN+rVV10": {"on_each_member's_sign": {"agree": 2, "disagree": 0}, "on_each_pair's_order": {"agree": 1, "disagree": 0}, "mean_difference": 0.145, "mean_absolute_difference_as_percent_of_the_mean_size": 11.4, "mean_absolute_difference_in_changes_between_members_as_percent_of_their_mean_size": 76.5}}}, {"quantity": "the polar phase's d33 with its plane clamped, in pm/V", "methods_and_checks": ["DFT, for one domain at 0 K, from structures that the learned potential PET-MAD proposed. Each functional has its own relaxations. Signs are for an axis along the polarisation, as counted from the fluorite structure. This quantity wasn't checked against measurements in HfO2 or ZrO2."], "members": [{"member": "HfO2", "r²SCAN+rVV10": -2.92, "r²SCAN": -2.67, "PBEsol": -2.95, "LDA": -3.12, "HSE06": -2.7}, {"member": "ZrO2", "r²SCAN+rVV10": -3.6, "r²SCAN": -3.17, "PBEsol": -3.53, "LDA": -3.92, "HSE06": -2.9}], "agreement": {"margin": 0.05, "all methods": {"on_each_member's_sign": {"agree": 2, "disagree": 0}, "on_each_pair's_order": {"agree": 1, "disagree": 0}}, "r²SCAN against r²SCAN+rVV10": {"on_each_member's_sign": {"agree": 2, "disagree": 0}, "on_each_pair's_order": {"agree": 1, "disagree": 0}, "mean_difference": 0.34, "mean_absolute_difference_as_percent_of_the_mean_size": 10.4, "mean_absolute_difference_in_changes_between_members_as_percent_of_their_mean_size": 26.5}, "PBEsol against r²SCAN+rVV10": {"on_each_member's_sign": {"agree": 2, "disagree": 0}, "on_each_pair's_order": {"agree": 1, "disagree": 0}, "mean_difference": 0.02, "mean_absolute_difference_as_percent_of_the_mean_size": 1.5, "mean_absolute_difference_in_changes_between_members_as_percent_of_their_mean_size": 14.7}, "LDA against r²SCAN+rVV10": {"on_each_member's_sign": {"agree": 2, "disagree": 0}, "on_each_pair's_order": {"agree": 1, "disagree": 0}, "mean_difference": -0.26, "mean_absolute_difference_as_percent_of_the_mean_size": 8.0, "mean_absolute_difference_in_changes_between_members_as_percent_of_their_mean_size": 17.6}, "HSE06 against r²SCAN+rVV10": {"on_each_member's_sign": {"agree": 2, "disagree": 0}, "on_each_pair's_order": {"agree": 1, "disagree": 0}, "mean_difference": 0.46, "mean_absolute_difference_as_percent_of_the_mean_size": 14.1, "mean_absolute_difference_in_changes_between_members_as_percent_of_their_mean_size": 70.6}}}, {"quantity": "the tetragonal phase's mean static permittivity", "methods_and_checks": ["DFT, for one domain at 0 K, from structures that the learned potential PET-MAD proposed. Each functional has its own relaxations. Against measurements, the static permittivity of stress-free cells in r²SCAN+rVV10 had errors of −31 to +145% (8 values) in HfO2 and its alloys and −11 to +27% (6 values) in ZrO2 and its alloys."], "members": [{"member": "HfO2", "note": "In every method the tetragonal cell has distorted with the cell's own period, and only 53 to 57% of the Hf and Zr that could have eight bonds keep them. That can halve its permittivity.", "r²SCAN+rVV10": 30.3, "r²SCAN": 30.7, "PBEsol": 31.2, "LDA": 30.1, "HSE06": 29.0}, {"member": "ZrO2", "r²SCAN+rVV10": 46.3, "r²SCAN": 54.1, "PBEsol": 50.3, "LDA": 39.3, "HSE06": 51.7}], "agreement": {"margin": 0.4, "all methods": {"on_each_member's_sign": {"agree": 2, "disagree": 0}, "on_each_pair's_order": {"agree": 1, "disagree": 0}}, "r²SCAN against r²SCAN+rVV10": {"on_each_member's_sign": {"agree": 2, "disagree": 0}, "on_each_pair's_order": {"agree": 1, "disagree": 0}, "mean_difference": 4.1, "mean_absolute_difference_as_percent_of_the_mean_size": 10.7, "mean_absolute_difference_in_changes_between_members_as_percent_of_their_mean_size": 46.3}, "PBEsol against r²SCAN+rVV10": {"on_each_member's_sign": {"agree": 2, "disagree": 0}, "on_each_pair's_order": {"agree": 1, "disagree": 0}, "mean_difference": 2.45, "mean_absolute_difference_as_percent_of_the_mean_size": 6.4, "mean_absolute_difference_in_changes_between_members_as_percent_of_their_mean_size": 19.4}, "LDA against r²SCAN+rVV10": {"on_each_member's_sign": {"agree": 2, "disagree": 0}, "on_each_pair's_order": {"agree": 1, "disagree": 0}, "mean_difference": -3.6, "mean_absolute_difference_as_percent_of_the_mean_size": 9.4, "mean_absolute_difference_in_changes_between_members_as_percent_of_their_mean_size": 42.5}, "HSE06 against r²SCAN+rVV10": {"on_each_member's_sign": {"agree": 2, "disagree": 0}, "on_each_pair's_order": {"agree": 1, "disagree": 0}, "mean_difference": 2.05, "mean_absolute_difference_as_percent_of_the_mean_size": 8.7, "mean_absolute_difference_in_changes_between_members_as_percent_of_their_mean_size": 41.9}}}, {"quantity": "the monoclinic phase's mean static permittivity", "methods_and_checks": ["DFT, for one domain at 0 K, from structures that the learned potential PET-MAD proposed. Each functional has its own relaxations. Against measurements, the static permittivity of stress-free cells in r²SCAN+rVV10 had errors of −31 to +145% (8 values) in HfO2 and its alloys and −11 to +27% (6 values) in ZrO2 and its alloys."], "members": [{"member": "HfO2", "r²SCAN+rVV10": 17.0, "r²SCAN": 17.4, "PBEsol": 18.0, "LDA": 17.2, "HSE06": 16.7}, {"member": "ZrO2", "r²SCAN+rVV10": 19.3, "r²SCAN": 19.7, "PBEsol": 20.3, "LDA": 19.1, "HSE06": 19.0}], "agreement": {"margin": 0.2, "all methods": {"on_each_member's_sign": {"agree": 2, "disagree": 0}, "on_each_pair's_order": {"agree": 1, "disagree": 0}}, "r²SCAN against r²SCAN+rVV10": {"on_each_member's_sign": {"agree": 2, "disagree": 0}, "on_each_pair's_order": {"agree": 1, "disagree": 0}, "mean_difference": 0.4, "mean_absolute_difference_as_percent_of_the_mean_size": 2.2, "mean_absolute_difference_in_changes_between_members_as_percent_of_their_mean_size": 0.0}, "PBEsol against r²SCAN+rVV10": {"on_each_member's_sign": {"agree": 2, "disagree": 0}, "on_each_pair's_order": {"agree": 1, "disagree": 0}, "mean_difference": 1.0, "mean_absolute_difference_as_percent_of_the_mean_size": 5.5, "mean_absolute_difference_in_changes_between_members_as_percent_of_their_mean_size": 0.0}, "LDA against r²SCAN+rVV10": {"on_each_member's_sign": {"agree": 2, "disagree": 0}, "on_each_pair's_order": {"agree": 1, "disagree": 0}, "mean_difference": 0.0, "mean_absolute_difference_as_percent_of_the_mean_size": 1.1, "mean_absolute_difference_in_changes_between_members_as_percent_of_their_mean_size": 17.4}, "HSE06 against r²SCAN+rVV10": {"on_each_member's_sign": {"agree": 2, "disagree": 0}, "on_each_pair's_order": {"agree": 1, "disagree": 0}, "mean_difference": -0.3, "mean_absolute_difference_as_percent_of_the_mean_size": 1.7, "mean_absolute_difference_in_changes_between_members_as_percent_of_their_mean_size": 0.0}}}]}